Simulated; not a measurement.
{"series": "Wet etching by HF, with 3 further water molecules: Si–GeH₃, with OH or F on the centre", "what_changes": "the number of F groups on the centre", "about": "These values are gathered from the members' own records, and the series may have further members that aren't given here. A pair of members is compared in the methods that have both. The methods disagree on it if two put it in opposite orders, each by more than any stated margin, and it's otherwise too close to tell if one is within that margin. Signs are counted likewise. A percentage is null where the mean size is within the margin. Agreement between methods doesn't show that they're right.", "quantities": [{"quantity": "the free-energy barrier at 25 °C, in kJ/mol, as the largest rise from the separate reactants, their complex or an intermediate", "methods_and_checks": ["Each cluster is a free molecule, whose name gives the bond that breaks after a dash, or as atoms 1 and 2 of its SMILES, and one step's rate isn't a film's etch rate. The functionals' values are def2-TZVPD single points by PySCF 2.15.1, in SMD water unless another continuum is named, on B3LYP-D4's structures, which a learned potential proposed, and with B3LYP-D4's vibrations. Any CCSD(T) is Psi4 1.11's DLPNO, with MP2's correction to the basis limit and ωB97M-V's solvation. The separate reactants are the cluster alone, and the etchant with its waters, each at 1 mol/L but for water, which is pure. Every method's barrier is along the path whose top is the lowest found by ωB97M-V, though it may start from a minimum beside that path, and every method's highest free energy is on that same path, which needn't be the lowest by the other methods. These calculations missed their check against measurements. ωB97M-V's barriers are 13 kJ/mol (17%) off on average for molecules in water, and order 49 of 53 clearly different pairs rightly, but its differences are about as far off as the measured ones are large. Against films' etch rates it's 27 kJ/mol (30%) off for Si, Ge and their compounds, and 44 (54%) too low for metals' oxides. It orders only 24 of 35 clear pairs of films rightly, and wrongly makes nitride faster than silica in dilute HF, and Ge slower than Si in H₂O₂."], "members": [{"member": "Si(OH)₃–GeH₃", "note": "Associative.", "ωB97M-V": 53.5, "PBE0-D3(BJ)": 55.2, "r²SCAN-D4": 47.4, "LC-ωPBE-D3(BJ)": 73.0, "ωB97M-V in C-PCM": 63.1}, {"member": "Si(OH)₂F–GeH₃", "note": "Associative.", "ωB97M-V": 58.8, "PBE0-D3(BJ)": 63.7, "r²SCAN-D4": 56.2, "LC-ωPBE-D3(BJ)": 80.4, "ωB97M-V in C-PCM": 67.3}, {"member": "Si(OH)F₂–GeH₃", "note": "Associative.", "ωB97M-V": 72.4, "PBE0-D3(BJ)": 74.8, "r²SCAN-D4": 65.2, "LC-ωPBE-D3(BJ)": 95.3, "ωB97M-V in C-PCM": 82.4}, {"member": "SiF₃–GeH₃", "note": "Associative. Its record lists a doubt.", "ωB97M-V": 87.7, "PBE0-D3(BJ)": 92.6, "r²SCAN-D4": 77.9, "LC-ωPBE-D3(BJ)": 108.8, "CCSD(T)": 93.4, "ωB97M-V in C-PCM": 95.6}], "agreement": {"margin": 4.0, "all methods": {"on_each_member's_sign": {"agree": 4, "disagree": 0}, "on_each_pair's_order": {"agree": 6, "disagree": 0}}, "PBE0-D3(BJ) against ωB97M-V": {"on_each_member's_sign": {"agree": 4, "disagree": 0}, "on_each_pair's_order": {"agree": 6, "disagree": 0}, "mean_difference": 3.47, "mean_absolute_difference_as_percent_of_the_mean_size": 5.1, "mean_absolute_difference_in_changes_between_members_as_percent_of_their_mean_size": 10.4}, "r²SCAN-D4 against ωB97M-V": {"on_each_member's_sign": {"agree": 4, "disagree": 0}, "on_each_pair's_order": {"agree": 6, "disagree": 0}, "mean_difference": -6.42, "mean_absolute_difference_as_percent_of_the_mean_size": 9.4, "mean_absolute_difference_in_changes_between_members_as_percent_of_their_mean_size": 19.5}, "LC-ωPBE-D3(BJ) against ωB97M-V": {"on_each_member's_sign": {"agree": 4, "disagree": 0}, "on_each_pair's_order": {"agree": 6, "disagree": 0}, "mean_difference": 21.3, "mean_absolute_difference_as_percent_of_the_mean_size": 31.2, "mean_absolute_difference_in_changes_between_members_as_percent_of_their_mean_size": 9.2}, "ωB97M-V in C-PCM against ωB97M-V": {"on_each_member's_sign": {"agree": 4, "disagree": 0}, "on_each_pair's_order": {"agree": 6, "disagree": 0}, "mean_difference": 9.0, "mean_absolute_difference_as_percent_of_the_mean_size": 13.2, "mean_absolute_difference_in_changes_between_members_as_percent_of_their_mean_size": 6.4}}}, {"quantity": "the path's highest free energy above the separate reactants at 25 °C, in kJ/mol", "methods_and_checks": ["Each cluster is a free molecule, whose name gives the bond that breaks after a dash, or as atoms 1 and 2 of its SMILES, and one step's rate isn't a film's etch rate. The functionals' values are def2-TZVPD single points by PySCF 2.15.1, in SMD water unless another continuum is named, on B3LYP-D4's structures, which a learned potential proposed, and with B3LYP-D4's vibrations. Any CCSD(T) is Psi4 1.11's DLPNO, with MP2's correction to the basis limit and ωB97M-V's solvation. The separate reactants are the cluster alone, and the etchant with its waters, each at 1 mol/L but for water, which is pure. Every method's barrier is along the path whose top is the lowest found by ωB97M-V, though it may start from a minimum beside that path, and every method's highest free energy is on that same path, which needn't be the lowest by the other methods. These calculations missed their check against measurements. ωB97M-V's barriers are 13 kJ/mol (17%) off on average for molecules in water, and order 49 of 53 clearly different pairs rightly, but its differences are about as far off as the measured ones are large. Against films' etch rates it's 27 kJ/mol (30%) off for Si, Ge and their compounds, and 44 (54%) too low for metals' oxides. It orders only 24 of 35 clear pairs of films rightly, and wrongly makes nitride faster than silica in dilute HF, and Ge slower than Si in H₂O₂."], "members": [{"member": "Si(OH)₃–GeH₃", "ωB97M-V": 53.5, "PBE0-D3(BJ)": 55.2, "r²SCAN-D4": 47.4, "LC-ωPBE-D3(BJ)": 73.0, "ωB97M-V in C-PCM": 63.1}, {"member": "Si(OH)₂F–GeH₃", "ωB97M-V": 58.8, "PBE0-D3(BJ)": 63.7, "r²SCAN-D4": 56.2, "LC-ωPBE-D3(BJ)": 80.4, "ωB97M-V in C-PCM": 67.3}, {"member": "Si(OH)F₂–GeH₃", "ωB97M-V": 72.4, "PBE0-D3(BJ)": 74.8, "r²SCAN-D4": 65.2, "LC-ωPBE-D3(BJ)": 95.3, "ωB97M-V in C-PCM": 82.4}, {"member": "SiF₃–GeH₃", "ωB97M-V": 87.7, "PBE0-D3(BJ)": 92.6, "r²SCAN-D4": 77.9, "LC-ωPBE-D3(BJ)": 108.8, "CCSD(T)": 93.4, "ωB97M-V in C-PCM": 95.6}], "agreement": {"margin": 4.0, "all methods": {"on_each_member's_sign": {"agree": 4, "disagree": 0}, "on_each_pair's_order": {"agree": 6, "disagree": 0}}, "PBE0-D3(BJ) against ωB97M-V": {"on_each_member's_sign": {"agree": 4, "disagree": 0}, "on_each_pair's_order": {"agree": 6, "disagree": 0}, "mean_difference": 3.47, "mean_absolute_difference_as_percent_of_the_mean_size": 5.1, "mean_absolute_difference_in_changes_between_members_as_percent_of_their_mean_size": 10.4}, "r²SCAN-D4 against ωB97M-V": {"on_each_member's_sign": {"agree": 4, "disagree": 0}, "on_each_pair's_order": {"agree": 6, "disagree": 0}, "mean_difference": -6.42, "mean_absolute_difference_as_percent_of_the_mean_size": 9.4, "mean_absolute_difference_in_changes_between_members_as_percent_of_their_mean_size": 19.5}, "LC-ωPBE-D3(BJ) against ωB97M-V": {"on_each_member's_sign": {"agree": 4, "disagree": 0}, "on_each_pair's_order": {"agree": 6, "disagree": 0}, "mean_difference": 21.3, "mean_absolute_difference_as_percent_of_the_mean_size": 31.2, "mean_absolute_difference_in_changes_between_members_as_percent_of_their_mean_size": 9.2}, "ωB97M-V in C-PCM against ωB97M-V": {"on_each_member's_sign": {"agree": 4, "disagree": 0}, "on_each_pair's_order": {"agree": 6, "disagree": 0}, "mean_difference": 9.0, "mean_absolute_difference_as_percent_of_the_mean_size": 13.2, "mean_absolute_difference_in_changes_between_members_as_percent_of_their_mean_size": 6.4}}}, {"quantity": "the free energy of the whole reaction with the neutral reagent, between separate molecules with no explicit water at 25 °C, in kJ/mol", "methods_and_checks": ["Each cluster is a free molecule, whose name gives the bond that breaks after a dash, or as atoms 1 and 2 of its SMILES, and one step's rate isn't a film's etch rate. The functionals' values are def2-TZVPD single points by PySCF 2.15.1, in SMD water unless another continuum is named, on B3LYP-D4's structures, which a learned potential proposed, and with B3LYP-D4's vibrations. Any CCSD(T) is Psi4 1.11's DLPNO, with MP2's correction to the basis limit and ωB97M-V's solvation. The separate reactants are the cluster alone, and the etchant with its waters, each at 1 mol/L but for water, which is pure.", "Against eight measured equilibria, ωB97M-V's net reactions are 28 kJ/mol (109%) too favourable for the four in which HF replaces a borate's OH, and 6 (47%) off on average for the rest.", "Against the NBS tables (Wagman et al., J. Phys. Chem. Ref. Data 11, Suppl. 2, 1982), ωB97M-V in SMD hydrates a lone HF 14 kJ/mol (43%) too weakly, and a water 4 kJ/mol (16%) too strongly, which by itself makes the side with HF too high."], "members": [{"member": "Si(OH)₃–GeH₃", "ωB97M-V": -145.7, "PBE0-D3(BJ)": -129.1, "r²SCAN-D4": -145.1, "LC-ωPBE-D3(BJ)": -136.2, "CCSD(T)": -143.8, "ωB97M-V in C-PCM": -147.5}, {"member": "Si(OH)₂F–GeH₃", "ωB97M-V": -138.5, "PBE0-D3(BJ)": -122.9, "r²SCAN-D4": -139.5, "LC-ωPBE-D3(BJ)": -128.6, "CCSD(T)": -138.4, "ωB97M-V in C-PCM": -141.4}, {"member": "Si(OH)F₂–GeH₃", "ωB97M-V": -127.9, "PBE0-D3(BJ)": -114.1, "r²SCAN-D4": -132.4, "LC-ωPBE-D3(BJ)": -117.6, "CCSD(T)": -130.4, "ωB97M-V in C-PCM": -132.1}, {"member": "SiF₃–GeH₃", "ωB97M-V": -112.9, "PBE0-D3(BJ)": -99.6, "r²SCAN-D4": -118.3, "LC-ωPBE-D3(BJ)": -102.7, "CCSD(T)": -116.9, "ωB97M-V in C-PCM": -119.3}], "agreement": {"margin": 4.0, "all methods": {"on_each_member's_sign": {"agree": 4, "disagree": 0}, "on_each_pair's_order": {"agree": 6, "disagree": 0}}, "PBE0-D3(BJ) against ωB97M-V": {"on_each_member's_sign": {"agree": 4, "disagree": 0}, "on_each_pair's_order": {"agree": 6, "disagree": 0}, "mean_difference": 14.8, "mean_absolute_difference_as_percent_of_the_mean_size": 11.3, "mean_absolute_difference_in_changes_between_members_as_percent_of_their_mean_size": 10.7}, "r²SCAN-D4 against ωB97M-V": {"on_each_member's_sign": {"agree": 4, "disagree": 0}, "on_each_pair's_order": {"agree": 6, "disagree": 0}, "mean_difference": -2.57, "mean_absolute_difference_as_percent_of_the_mean_size": 2.2, "mean_absolute_difference_in_changes_between_members_as_percent_of_their_mean_size": 19.7}, "LC-ωPBE-D3(BJ) against ωB97M-V": {"on_each_member's_sign": {"agree": 4, "disagree": 0}, "on_each_pair's_order": {"agree": 6, "disagree": 0}, "mean_difference": 9.98, "mean_absolute_difference_as_percent_of_the_mean_size": 7.6, "mean_absolute_difference_in_changes_between_members_as_percent_of_their_mean_size": 2.5}, "CCSD(T) against ωB97M-V": {"on_each_member's_sign": {"agree": 4, "disagree": 0}, "on_each_pair's_order": {"agree": 6, "disagree": 0}, "mean_difference": -1.13, "mean_absolute_difference_as_percent_of_the_mean_size": 1.6, "mean_absolute_difference_in_changes_between_members_as_percent_of_their_mean_size": 18.6}, "ωB97M-V in C-PCM against ωB97M-V": {"on_each_member's_sign": {"agree": 4, "disagree": 0}, "on_each_pair's_order": {"agree": 6, "disagree": 0}, "mean_difference": -3.82, "mean_absolute_difference_as_percent_of_the_mean_size": 2.9, "mean_absolute_difference_in_changes_between_members_as_percent_of_their_mean_size": 13.9}}}]}